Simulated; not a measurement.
{"formula": "Ag2CdSnSe4", "space_group": "I-42m", "property": "phonon spectrum", "method": {"name": "harmonic phonons by finite displacements in r²SCAN+rVV10", "program": "Our DFT code for the forces and phonopy 4.13 for the interpolation, with our own scripts for the force constants and sums", "known_error": "In our tests of r²SCAN, 11 of 136 crystals with a measured structure had an imaginary mode, and in 7 crystals whose lowest mode was at 20i to 73i cm⁻¹, VASP's lay within 9 cm⁻¹ of it."}, "notes": ["The force constants are from frozen waves at 4 distinct wavevectors, on a superlattice that is at least 11 Å across. The softest waves were calculated again with more k-points.", "The band gap in r²SCAN+rVV10 is too small for Born charges, so the LO–TO splitting is left out near Γ, and the top of each band of modes may be too low. So may the highest frequency, and any gap between the bands may be too wide or not be real.", "The zone's boundary is listed only where a wave doubles the cell.", "The dispersion's lines are in the reciprocal axes of the conventional cell, and run from Γ up to the wave that doubles the primitive cell. A point with * is interpolated, which is least sure for the lowest branches, and can make a real mode imaginary. Without the LO–TO splitting, its longitudinal modes may be too low at ζ = 0, and any interpolated point is less sure.", "A negative frequency is an imaginary one.", "Wavevectors q are in the reciprocal axes of the conventional cell.", "The values leave out spin–orbit coupling.", "The remaining notes are on the crystal's structure and ground state.", "The ground state's two gaps alone don't show whether spin–orbit coupling has inverted the bands.", "r²SCAN+rVV10 puts Cu's and Ag's filled d levels too high, so such a compound's gap is typically 0.6 to 1.1 eV too narrow, and can close."], "caution": "Some of these results are doubtful; see the notes after them.", "values": {"has_imaginary_modes": true, "most_imaginary_frequency_cm-1": -13, "most_imaginary_at": "q = (0, 0, 1)", "highest_frequency_cm-1": 242, "optical_frequencies_at_gamma_cm-1": [22, 22, 28, 53, 53, 55, 115, 117, 117, 148, 148, 149, 165, 170, 170, 180, 181, 189, 220, 220, 231], "frequencies_at_zone_boundary_cm-1": {"q = (0, 0, 1)": [-13, 22, 22, 32, 32, 45, 45, 48, 82, 85, 121, 121, 152, 152, 161, 168, 168, 168, 172, 181, 190, 221, 221, 242], "q = (1/2, 1/2, 0)": [16, 24, 29, 29, 30, 36, 47, 48, 99, 103, 104, 114, 147, 152, 160, 164, 168, 171, 177, 177, 194, 222, 223, 235], "q = (1/2, 0, 1/2)": [19, 23, 29, 32, 43, 49, 58, 60, 89, 91, 108, 110, 151, 155, 160, 163, 167, 168, 177, 180, 191, 224, 227, 232]}, "dispersion_cm-1": {"(ζ, 0, 0)": {"ζ = 0": [0, 0, 0, 22, 22, 28, 53, 53, 55, 115, 117, 117, 148, 148, 149, 165, 170, 170, 180, 181, 189, 220, 220, 231], "ζ = 1/4*": [17, 18, 27, 30, 33, 46, 50, 52, 59, 112, 113, 114, 149, 151, 153, 162, 166, 176, 178, 180, 189, 222, 225, 229], "ζ = 1/2*": [16, 27, 29, 32, 39, 51, 59, 60, 83, 99, 102, 114, 150, 154, 162, 164, 164, 169, 177, 180, 191, 225, 227, 231], "ζ = 3/4*": [-5, 24, 28, 35, 39, 49, 51, 54, 86, 87, 110, 118, 151, 156, 159, 166, 166, 171, 174, 180, 190, 222, 227, 236], "ζ = 1": [-13, 22, 22, 32, 32, 45, 45, 48, 82, 85, 121, 121, 152, 152, 161, 168, 168, 168, 172, 181, 190, 221, 221, 242]}, "(ζ, ζ, 0)": {"ζ = 0": [0, 0, 0, 22, 22, 28, 53, 53, 55, 115, 117, 117, 148, 148, 149, 165, 170, 170, 180, 181, 189, 220, 220, 231], "ζ = 1/8*": [13, 15, 25, 26, 28, 35, 51, 51, 58, 113, 114, 117, 149, 149, 151, 163, 169, 173, 180, 180, 189, 220, 223, 230], "ζ = 1/4*": [21, 27, 28, 32, 33, 44, 45, 57, 68, 104, 113, 116, 149, 151, 156, 164, 168, 173, 176, 181, 191, 222, 226, 229], "ζ = 3/8*": [20, 25, 30, 32, 37, 38, 46, 48, 88, 101, 110, 114, 147, 151, 158, 165, 169, 172, 173, 179, 193, 223, 223, 233], "ζ = 1/2": [16, 24, 29, 29, 30, 36, 47, 48, 99, 103, 104, 114, 147, 152, 160, 164, 168, 171, 177, 177, 194, 222, 223, 235]}, "(0, 0, ζ)": {"ζ = 0": [0, 0, 0, 22, 22, 28, 53, 53, 55, 115, 117, 117, 148, 148, 149, 165, 170, 170, 180, 181, 189, 220, 220, 231], "ζ = 1/4*": [10, 10, 23, 23, 24, 25, 51, 51, 54, 113, 117, 117, 149, 149, 150, 166, 170, 170, 179, 180, 190, 220, 220, 233], "ζ = 1/2*": [17, 17, 17, 27, 27, 45, 48, 48, 53, 107, 119, 119, 150, 150, 154, 167, 169, 169, 178, 179, 191, 220, 220, 237], "ζ = 3/4*": [-6, 21, 21, 31, 31, 46, 46, 48, 67, 97, 120, 120, 151, 151, 159, 168, 168, 168, 174, 180, 190, 221, 221, 240], "ζ = 1": [-13, 22, 22, 32, 32, 45, 45, 48, 82, 85, 121, 121, 152, 152, 161, 168, 168, 168, 172, 181, 190, 221, 221, 242]}}, "density_of_states": {"bin_width_cm-1": 20, "percent_of_modes": [4, 16, 13, 1, 4, 11, 0, 12, 20, 6, 0, 12, 0], "percent_imaginary": 0.2}, "mean_frequency_cm-1": null, "zero_point_energy_meV_per_atom": null, "vibrational_entropy_J_per_K_mol_atoms": null, "isochoric_heat_capacity_J_per_K_mol_atoms": null}, "structure": {"cell": {"a": 5.971, "c": 12.358}, "sites": [["Ag", "4d", 0, 0.5, 0.25], ["Cd", "2a", 0, 0, 0], ["Sn", "2b", 0, 0, 0.5], ["Se", "8i", 0.2422, 0.2422, 0.376]], "relaxed_in": "r²SCAN+rVV10", "starting_structure": "a calculated one from the Open Quantum Materials Database"}, "ground_state": {"method": "r²SCAN+rVV10", "program": "our DFT code", "energy_above_hull_meV_per_atom": 14, "magnetic_order": "none"}, "notes_on_the_results": {"notes": ["With so small a gap the electrons are smeared by 0.15 eV, as a metal's are, which can put some of them across it.", "There are imaginary modes at 1 of the 4 wavevectors that were calculated. The lowest calculated mode is 13i cm⁻¹ at the zone-boundary point q = (0, 0, 1). It has 71% of its kinetic energy on Ag and 29% on Se. Ag moves furthest. So the crystal would probably distort at 0 K, unless zero-point motion prevents it. Heat can make such a structure stable, which harmonic phonons can't show.", "The sums over the modes don't count as values, since they need every mode to be real. With every imaginary mode, which is 0.2% of all, taken as a real one of the same size, the sums over the zone give a mean frequency of 120 cm⁻¹, a zero-point energy of 22.3 meV per atom, and at 298 K an entropy of 45.5 and a heat capacity of 24.0 J/(K·mol of atoms). The lowest gap in the spectrum runs from 121 to 147 cm⁻¹.", "The remaining notes are on the crystal's structure and ground state.", "Learned potentials relaxed some other structures of this formula and put them higher, and DFT didn't calculate them, so one may still be lower."]}, "run_times": {"this_property": ["Our DFT code, r²SCAN+rVV10 single point (8 atoms, 512 k-points): 76 s on 4 vCPUs (AMD EPYC).", "Our DFT code, r²SCAN+rVV10 single point, 59 runs: from 22 s (8 atoms, 1,024 k-points) to 3.7 min (16 atoms, 512 k-points) on 16 vCPUs (AMD EPYC), summing to 1.8 h.", "phonopy, phonon spectrum and thermal properties from given force constants (8 atoms): 2 s on 4 vCPUs (AMD EPYC).", "phonopy, phonon density of states from given force constants (8 atoms): 2 s on 4 vCPUs (AMD EPYC).", "phonopy, phonon dispersion from given force constants (8 atoms): 2 s on 4 vCPUs (AMD EPYC).", "Together these used 29 vCPU-hours."]}}